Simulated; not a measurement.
{"formula": "GdRh", "space_group": "Pm-3m", "property": "sound speeds, the Debye temperature, and rough estimates of the thermal conductivity", "method": {"name": "Christoffel's equation for sound, starting from the crystal as relaxed in LAK", "program": "VASP 6.6.1", "run_in": "LAK", "by_quantity": ["Debye temperature, longitudinal speed of sound, transverse speed of sound: LAK, from the elastic constants"], "in_general": "The elastic constants, from strained cells in the ground state's own method, give the speeds and the Debye temperature. Cahill's model gives the conductivity of a glass, and Slack's formula a rough one for the crystal, with no scattering calculated and the anharmonicity guessed from Poisson's ratio. In our test on 51 measured crystals, with r²SCAN's elastic constants, Slack's was typically off by a factor of 2.6, either way. The ground state's own program gives the stresses. Our own scripts fit the elastic constants to them, and apply the published formulas."}, "values": {"longitudinal_sound_speed_of_a_polycrystal_in_km/s": 3.86, "shear_sound_speed_of_a_polycrystal_in_km/s": 2.12, "Debye_mean_of_the_sound_speeds_in_km/s": 2.35, "highest_sound_speed_in_any_direction_in_km/s": 4.12, "lowest_sound_speed_in_any_direction_in_km/s": 1.92, "acoustic_impedance_of_a_polycrystal_in_MRayl": 37.7, "Debye_temperature_from_the_elastic_constants_in_K": 250, "least_lattice_thermal_conductivity_at_300_K_by_Cahill's_model_in_W/(m_K)": 0.55, "lattice_thermal_conductivity_at_300_K_by_Slack's_formula_in_W/(m_K)": null}, "structure": {"cell": {"a": 3.535}, "sites": [["Gd", "1a", 0, 0, 0], ["Rh", "1b", 0.5, 0.5, 0.5]], "relaxed_in": "LAK", "starting_structure": "a measured one from the Crystallography Open Database"}, "notes_on_the_results": {"notes": ["Sound, from the elastic constants by VASP's LAK: in a polycrystal 3.86 km/s lengthwise and 2.12 in shear, from a bulk modulus of 86.8 GPa, a shear modulus of 44.1 GPa and a density of 9.78 g/cm³. Its acoustic impedance is 37.7 MRayl.", "The three waves' speeds in km/s are 4.12, 1.92 and 1.92 along a. Over all directions they range from 1.92 to 4.12.", "Debye temperature: 250 K, from a mean speed of 2.35 km/s, which is over the single crystal's directions and weights the slowest waves most.", "Cahill's model gives 0.55 W/(m K) at 300 K for the conductivity that its lattice would have as a glass, which is roughly the least that it could have.", "In LAK it is a metal, whose electrons carry and scatter heat, so Slack's estimate is left out."]}, "run_times": {"this_calculation": ["The learned potential PET-OMat, finite-difference Hessian to precondition DFT's relaxation, 3 runs (2 atoms): 1 s each on 4 vCPUs (AMD EPYC), summing to 3 s.", "VASP, LAK relaxation in a fixed cell for the elastic constants, 2 runs (2 atoms, 23×23×23 k-mesh, spin-polarised, 1 step): 13 to 14 min each on 32 vCPUs (AMD EPYC).", "VASP, LAK relaxation in a fixed cell for the elastic constants (2 atoms, 23×23×23 k-mesh, spin-polarised, 1 step): 6.1 min on 16 vCPUs (AMD EPYC).", "Together these used 16 vCPU-hours."]}}